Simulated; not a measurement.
{"formula": "Co2Ni3Pt3", "space_group": "Pmmm", "property": "magnetic ground state among collinear orders", "method": {"name": "r²SCAN", "program": "dft", "known_error": "On metals of V to Ni other than oxides and halides in our tests, it told rightly whether a magnet has a net moment or is an antiferromagnet in 82 of 96, made strong magnets' net moments 14% too large on average, and gave moments to 13 of 22 that have no magnetic order. Its competing phases and elements may have used any of our builds. Put on one zero, their energies agreed within 0.13 meV per atom in nine of ten, but about one magnetic run in fifty ended in another state."}, "notes": ["The moments are spins alone, and a site's is that within a sphere whose radius is about 0.4 of its atom's shortest bond.", "A label such as Ni1 counts that element's sites, in the structure's order.", "The values with spin–orbit coupling rest on a further run, with no atom moved and the spins started along c. All the others leave it out.", "Moments that are too large can reverse the polarisation's sign, as they do in iron.", "r²SCAN puts the magnetic metals Cr, Fe and Co too low in energy beside many of their compounds, so one that has been made can seem unstable, most of all where that element is among its competing phases.", "In our tests r²SCAN made most magnetic metals' net moments too large, a few by over half. A weak moment can be several times too large, and even a large one may not be real."], "caution": "Some of these results are doubtful; see the notes after them.", "structure": {"cell": {"a": 3.62, "b": 3.742, "c": 7.49}, "sites": [["Co", "2q", 0, 0, 0.2408], ["Ni", "1b", 0.5, 0, 0], ["Ni", "1e", 0, 0.5, 0], ["Ni", "1g", 0, 0.5, 0.5], ["Pt", "1d", 0.5, 0, 0.5], ["Pt", "2t", 0.5, 0.5, 0.2399]], "relaxed_in": "r²SCAN", "starting_structure": "a calculated one from the Alexandria database"}, "values": {"magnetic_order": "ferromagnetic", "kind_of_order_is_decided_in_this_method": true, "net_moment_μB_per_formula_unit": 7.92, "magnetisation_T": 0.91, "site_moments_μB": {"Co": 2.16, "Ni1": 0.94, "Ni2": 0.97, "Ni3": 0.93, "Pt1": 0.42, "Pt2": 0.41}, "spin_polarisation_at_fermi_level_percent": -63, "with_spin_orbit": {"sizes_of_spin_moments_μB": {"Co": 2.22, "Ni": 0.91, "Pt": 0.43}, "net_spin_moment_μB_per_formula_unit": 8.06}, "without_it_on_the_same_k_points": {"sizes_of_spin_moments_μB": {"Co": 2.24, "Ni": 0.93, "Pt": 0.45}, "net_spin_moment_μB_per_formula_unit": 8.19}, "list_of_orders": [{"order": "parallel spins", "energy_meV_per_magnetic_atom": 0}, {"order": "parallel spins with another filling of the orbitals", "energy_meV_per_magnetic_atom": 5.4}, {"order": "spins opposed in none of the Co–Ni2 pairs at 2.60 Å, all of the Co–Co pairs at 3.63 Å and none of the Ni2–Ni3 pairs at 3.74 Å (0.8 μB on only 2/3 of the Ni)", "energy_meV_per_magnetic_atom": 65}]}, "ground_state": {"method": "r²SCAN", "program": "dft", "energy_above_hull_meV_per_atom": 16}, "notes_on_the_results": {"notes": ["By their coarse meshes of k-points, the list's energies can be several meV off.", "The polarisation is averaged over about 0.1 eV, and is negative since it favours the minority spin.", "Another structure of this formula, one from Alexandria in space group Immm, lies 5 meV per atom below the crystal.", "This is the lowest state found from 26 collinear starts. The list's distances and energies, per Co or Ni atom, are from rougher runs with fewer k-points, on the structure relaxed from parallel spins. With the two compared states relaxed and with the full k-points, the best other state (spins opposed in half of the Co–Ni1 pairs at 2.55 Å, none of Co–Ni2 at 2.60 Å, all of Co–Co at 3.63 Å and none of Ni2–Ni3 at 3.74 Å) lies 63 meV per Co or Ni atom higher. The list leaves out further states, from +5.4 up."]}}